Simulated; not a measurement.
{"material": "amorphous Zn₀.₆Zr₀.₄O₀.₈₅N₀.₃₇ on InGaAs₂", "family": "amorphous insulators on silicon, germanium and other cubic channels", "design": {"channel": "InGaAs2", "host": "Zn", "guest": "Zr", "share": 0.4, "nitrogen": 0.3}, "what": "one periodic stack of amorphous Zn₀.₆Zr₀.₄O₀.₈₅N₀.₃₇ and InGaAs₂(001), with two interfaces", "formula": "Ga24In24Zn45Zr30As40N30O72", "method": "A stack is periodic, with two abrupt interfaces on InGaAs₂(001), and has no native oxide, interlayer, hydrogen or fixed charge. Both of the channel's faces end in Ga and In. The insulator has just enough extra anions to take the electrons of the faces' cut bonds. The channel is an unstrained, ordered cell of eight atoms, and not a random alloy. The insulator was melted and quenched between the faces by the learned potential PET-MAD, with every mass set to 25 u, under restraints that keep the channel whole, its back bonds free of anions, the anions apart and the film unpolarised. Then r²SCAN relaxed it for up to about eight steps at one k-point, with the channel's inner planes held, and lined up the two sides by the potentials at their atoms. The insulator's edges are medians over 6 cells of the glass alone, which PET-MAD quenched and r²SCAN relaxed. They are from PBE0 with 1/ε∞ of exact exchange, in one snapshot of PET-MAD's zero-point and 300 K vibrations. The channel's edges are HSE06's at r²SCAN's lattice, with the valence edge raised as spin–orbit coupling raises r²SCAN's. The code is our DFT code, but for the channel's lattice and spin–orbit shift and the glass's ε∞, which are VASP's.", "check_against_measurements": {"summary": "This method failed its check, against internal photoemission from one group on 12 channels and photoemission from seven groups on silicon. Between channels, a change in the insulator's conduction edge over the channel's valence edge was 0.68 eV off (root mean square), where 0.5 was allowed and predicting no change gives 0.70. A change of insulator was 0.69 eV off for electrons, against 0.64, and 0.87 for holes, against 0.92. Without silica, both were about twice as far off as predicting no change. Against internal photoemission, the conduction edges of insulators other than silica lay 0.5 eV too low on silicon, on average, and 0.5 eV too high on germanium. Barriers for holes were 0.7 eV too high on average, and Al₂O₃'s and HfO₂'s on silicon 0.9 to 2.3 eV too high. Nine of the alloy channels weren't compared, SiGe among them. The channel's gap, which the barrier for electrons subtracts, is unchecked, as are the density, the permittivity and the bonds.", "properties": {}}, "caveats": ["The potential feels no long-range field, and it sets where the ions near the interface end up, and so the interface's dipole. Melting eight pairs again in r²SCAN moved their mean barriers by up to 0.7 eV, and the standard errors leave that out.", "A stack has a gap if r²SCAN gives it over 0.3 eV at its one k-point. The others are averaged in, and the mean is unsound if they are the majority.", "By our own rule, a cell is partly crystallised if its cations' strongest Bragg peak is over half a perfect crystal's. Glassy ones have 0.15 to 0.4 of it, and some lie between.", "The hybrid's gaps of these glasses can miss those of real films by about 2 eV either way. Silica's is 9.9 eV against a measured 8.9 (Afanas'ev and Stesmans, 2000)."], "this_stack": {"electron_barrier_ev": 1.47, "hole_barrier_ev": 1.371, "r2scan_gap_at_one_k_point_ev": 1.366}, "mean_of_all_stacks": {"electron_barrier_ev": 1.586, "hole_barrier_ev": 1.257, "percent_with_a_gap": 100.0}, "partly_crystallised": false, "strongest_bragg_peak_of_the_cations": 0.145, "mean_atom_of_the_channel_faces": {"bonds_to_insulator_anions": 2.125, "bonds_to_insulator_cations": 0.375, "bonds_along_the_face": 0.0, "share_with_under_four_bonds": 0.062}, "largest_force_left_ev_angstrom": 0.173, "quench_ps": 14.4, "structure_from_learned_potential": {"lattice_angstrom": [[11.782, 0.0, 0.0], [0.0, 11.782, 0.0], [0.0, 0.0, 35.457]], "sites_fractional": [["Ga", 0.0069, 0.0155, 0.4179], ["In", 0.216, 0.2522, 0.4215], ["Ga", 0.0041, 0.5258, 0.4017], ["In", 0.2481, 0.7603, 0.4235], ["Ga", 0.5156, 0.0424, 0.4215], ["In", 0.7326, 0.2434, 0.4144], ["Ga", 0.5394, 0.5247, 0.4176], ["In", 0.7231, 0.7344, 0.4143], ["As", 0.1128, 0.3753, 0.3709], ["As", 0.3766, 0.1381, 0.3773], ["As", 0.1154, 0.8794, 0.3768], ["As", 0.3945, 0.639, 0.3803], ["As", 0.6154, 0.3818, 0.3725], ["As", 0.8811, 0.1273, 0.3758], ["As", 0.6083, 0.8886, 0.3786], ["As", 0.8728, 0.6429, 0.3688], ["Ga", 0.9979, 0.248, 0.3316], ["In", 0.2529, 0.0036, 0.3343], ["Ga", 0.0057, 0.759, 0.3316], ["In", 0.2597, 0.508, 0.3348], ["Ga", 0.4952, 0.2492, 0.3328], ["In", 0.7491, 0.9983, 0.3334], ["Ga", 0.5001, 0.7569, 0.3341], ["In", 0.7499, 0.5006, 0.3301], ["As", 0.1151, 0.125, 0.2907], ["As", 0.385, 0.375, 0.2907], ["As", 0.1151, 0.625, 0.2907], ["As", 0.385, 0.875, 0.2907], ["As", 0.6151, 0.125, 0.2907], ["As", 0.885, 0.375, 0.2907], ["As", 0.6151, 0.625, 0.2907], ["As", 0.885, 0.875, 0.2907], ["Ga", 0.0, 0.0, 0.2492], ["In", 0.25, 0.25, 0.2492], ["Ga", 0.0, 0.5, 0.2492], ["In", 0.25, 0.75, 0.2492], ["Ga", 0.5, 0.0, 0.2492], ["In", 0.75, 0.25, 0.2492], ["Ga", 0.5, 0.5, 0.2492], ["In", 0.75, 0.75, 0.2492], ["As", 0.1151, 0.375, 0.2077], ["As", 0.385, 0.125, 0.2077], ["As", 0.1151, 0.875, 0.2077], ["As", 0.385, 0.625, 0.2077], ["As", 0.6151, 0.375, 0.2077], ["As", 0.885, 0.125, 0.2077], ["As", 0.6151, 0.875, 0.2077], ["As", 0.885, 0.625, 0.2077], ["Ga", 0.0, 0.25, 0.1661], ["In", 0.25, 0.0, 0.1661], ["Ga", 0.0, 0.75, 0.1661], ["In", 0.25, 0.5, 0.1661], ["Ga", 0.5, 0.25, 0.1661], ["In", 0.75, 0.0, 0.1661], ["Ga", 0.5, 0.75, 0.1661], ["In", 0.75, 0.5, 0.1661], ["As", 0.1151, 0.125, 0.1246], ["As", 0.385, 0.375, 0.1246], ["As", 0.1151, 0.625, 0.1246], ["As", 0.385, 0.875, 0.1246], ["As", 0.6151, 0.125, 0.1246], ["As", 0.885, 0.375, 0.1246], ["As", 0.6151, 0.625, 0.1246], ["As", 0.885, 0.875, 0.1246], ["Ga", 0.0063, 0.9983, 0.0811], ["In", 0.2524, 0.2483, 0.0824], ["Ga", 0.999, 0.5017, 0.0827], ["In", 0.2508, 0.7485, 0.0804], ["Ga", 0.5066, 0.9933, 0.0857], ["In", 0.7547, 0.246, 0.0825], ["Ga", 0.4948, 0.4982, 0.0828], ["In", 0.7567, 0.7434, 0.0836], ["As", 0.1246, 0.3865, 0.0395], ["As", 0.3932, 0.1142, 0.0456], ["As", 0.1177, 0.8752, 0.036], ["As", 0.3796, 0.6139, 0.038], ["As", 0.6179, 0.3769, 0.0427], ["As", 0.8835, 0.1152, 0.038], ["As", 0.6247, 0.8743, 0.0449], ["As", 0.8812, 0.6181, 0.0388], ["Ga", 0.9766, 0.2775, 0.0104], ["In", 0.2949, 0.971, 0.0007], ["Ga", 0.9856, 0.7512, 0.9961], ["In", 0.2139, 0.5359, 0.9897], ["Ga", 0.5302, 0.2219, 0.0079], ["In", 0.7518, 0.9763, 0.9945], ["Ga", 0.5151, 0.7436, 0.0053], ["In", 0.7087, 0.5285, 0.9989], ["N", 0.5188, 0.2343, 0.8185], ["O", 0.0759, 0.6432, 0.9705], ["N", 0.0602, 0.9869, 0.8887], ["O", 0.2244, 0.9421, 0.6104], ["Zn", 0.295, 0.7746, 0.5091], ["O", 0.5474, 0.5419, 0.5424], ["N", 0.6268, 0.6706, 0.9738], ["O", 0.4409, 0.7641, 0.6143], ["O", 0.1707, 0.3914, 0.4672], ["Zr", 0.7698, 0.279, 0.6298], ["N", 0.2346, 0.8808, 0.4744], ["O", 0.5322, 0.8715, 0.7664], ["Zr", 0.2644, 0.3218, 0.6248], ["Zn", 0.2044, 0.9358, 0.7851], ["O", 0.017, 0.2136, 0.8284], ["Zr", 0.8239, 0.9012, 0.5026], ["Zn", 0.4543, 0.6293, 0.5842], ["O", 0.8346, 0.223, 0.6834], ["Zn", 0.6608, 0.2781, 0.8062], ["Zr", 0.5782, 0.7745, 0.6493], ["Zn", 0.0201, 0.1138, 0.4886], ["Zr", 0.7472, 0.5866, 0.6813], ["O", 0.3356, 0.4289, 0.5271], ["Zn", 0.9114, 0.0068, 0.6049], ["Zn", 0.1509, 0.7745, 0.7209], ["Zn", 0.4814, 0.2457, 0.6428], ["Zn", 0.2684, 0.3942, 0.7941], ["Zr", 0.1054, 0.8269, 0.8549], ["N", 0.036, 0.6977, 0.7536], ["Zr", 0.1202, 0.5561, 0.474], ["Zr", 0.4274, 0.8587, 0.8153], ["Zn", 0.3709, 0.8957, 0.5943], ["Zn", 0.3099, 0.6045, 0.8335], ["O", 0.8937, 0.8984, 0.7231], ["N", 0.0539, 0.9389, 0.8044], ["Zr", 0.4054, 0.9498, 0.7285], ["Zr", 0.1437, 0.0292, 0.6678], ["Zn", 0.5956, 0.8522, 0.8935], ["Zr", 0.5958, 0.6134, 0.9175], ["Zn", 0.754, 0.7992, 0.5848], ["Zr", 0.4245, 0.5719, 0.5017], ["Zn", 0.3501, 0.305, 0.7181], ["O", 0.728, 0.772, 0.6874], ["O", 0.2789, 0.6293, 0.4733], ["Zn", 0.6925, 0.6656, 0.5008], ["Zn", 0.6385, 0.3421, 0.9005], ["Zn", 0.4523, 0.4953, 0.6536], ["O", 0.9014, 0.5904, 0.9102], ["Zr", 0.2167, 0.5359, 0.5741], ["O", 0.0417, 0.7052, 0.4951], ["O", 0.2513, 0.1264, 0.5356], ["O", 0.4776, 0.1101, 0.7318], ["O", 0.5629, 0.6048, 0.6698], ["N", 0.6227, 0.1827, 0.651], ["N", 0.0287, 0.2537, 0.514], ["O", 0.8097, 0.5885, 0.532], ["Zn", 0.7553, 0.7722, 0.9448], ["O", 0.3192, 0.4333, 0.8455], ["Zn", 0.6261, 0.0918, 0.9334], ["Zr", 0.4878, 0.3767, 0.5674], ["Zn", 0.3977, 0.8659, 0.9324], ["Zr", 0.5409, 0.8988, 0.513], ["Zr", 0.9762, 0.6624, 0.5474], ["Zn", 0.3389, 0.6308, 0.9151], ["O", 0.0205, 0.4188, 0.8875], ["N", 0.3782, 0.4863, 0.6019], ["Zr", 0.4692, 0.2795, 0.4697], ["O", 0.7986, 0.3309, 0.7995], ["Zn", 0.9964, 0.2834, 0.6892], ["Zn", 0.6032, 0.1307, 0.7005], ["N", 0.7862, 0.5395, 0.7318], ["N", 0.458, 0.7298, 0.9107], ["O", 0.6404, 0.1301, 0.9859], ["O", 0.1851, 0.1693, 0.6351], ["O", 0.0945, 0.5231, 0.5318], ["O", 0.7794, 0.7899, 0.4662], ["Zr", 0.8907, 0.0787, 0.7063], ["Zn", 0.4639, 0.362, 0.8481], ["Zn", 0.9514, 0.5781, 0.7237], ["Zn", 0.1431, 0.7929, 0.6224], ["N", 0.3814, 0.3523, 0.671], ["Zr", 0.2087, 0.295, 0.5147], ["O", 0.7973, 0.4551, 0.644], ["Zn", 0.943, 0.341, 0.4801], ["O", 0.6461, 0.8975, 0.616], ["Zn", 0.1825, 0.0771, 0.5815], ["Zn", 0.8288, 0.6686, 0.8604], ["O", 0.0604, 0.7742, 0.9079], ["Zn", 0.5435, 0.1087, 0.8544], ["Zr", 0.7586, 0.5138, 0.5829], ["N", 0.1592, 0.6472, 0.8553], ["Zr", 0.0798, 0.6014, 0.8019], ["O", 0.4731, 0.7446, 0.4994], ["O", 0.1184, 0.6204, 0.4204], ["O", 0.324, 0.6577, 0.5467], ["O", 0.4248, 0.2732, 0.9732], ["Zr", 0.0769, 0.6061, 0.9081], ["Zn", 0.6431, 0.1578, 0.4976], ["N", 0.232, 0.5245, 0.9292], ["O", 0.8828, 0.8503, 0.6174], ["Zn", 0.1612, 0.196, 0.7464], ["O", 0.6908, 0.0107, 0.5092], ["O", 0.2306, 0.5466, 0.785], ["Zn", 0.1928, 0.0253, 0.9121], ["O", 0.4008, 0.8346, 0.9861], ["O", 0.5515, 0.4793, 0.8771], ["N", 0.0553, 0.1385, 0.7146], ["Zr", 0.9269, 0.8129, 0.6704], ["O", 0.2802, 0.0205, 0.6976], ["Zr", 0.8737, 0.425, 0.9229], ["O", 0.9041, 0.821, 0.5447], ["O", 0.4629, 0.453, 0.4589], ["Zn", 0.0355, 0.0647, 0.8414], ["N", 0.9223, 0.6409, 0.6703], ["O", 0.1617, 0.3348, 0.5722], ["O", 0.9568, 0.0152, 0.6602], ["N", 0.3954, 0.2463, 0.595], ["O", 0.1201, 0.6892, 0.5831], ["Zr", 0.3909, 0.1839, 0.9292], ["O", 0.4491, 0.9719, 0.554], ["Zn", 0.7768, 0.4863, 0.4555], ["N", 0.7672, 0.8442, 0.7847], ["O", 0.1555, 0.4829, 0.6262], ["O", 0.9615, 0.7334, 0.83], ["O", 0.6658, 0.9378, 0.9376], ["O", 0.836, 0.3448, 0.5737], ["O", 0.9727, 0.3136, 0.6307], ["O", 0.72, 0.0375, 0.7236], ["N", 0.5508, 0.1973, 0.9017], ["Zr", 0.989, 0.4934, 0.6445], ["O", 0.7871, 0.3256, 0.4644], ["N", 0.5247, 0.2476, 0.5232], ["O", 0.2694, 0.2458, 0.8999], ["O", 0.0239, 0.4384, 0.6982], ["Zn", 0.5897, 0.605, 0.8329], ["O", 0.3575, 0.0057, 0.7866], ["O", 0.019, 0.0962, 0.5773], ["O", 0.4539, 0.6841, 0.8225], ["N", 0.5491, 0.9435, 0.8494], ["O", 0.1053, 0.1227, 0.4385], ["O", 0.9511, 0.4896, 0.4526], ["Zr", 0.9398, 0.8315, 0.778], ["O", 0.8032, 0.3288, 0.8823], ["N", 0.1065, 0.8409, 0.6725], ["Zr", 0.9289, 0.3434, 0.8393], ["Zn", 0.2919, 0.0376, 0.4778], ["N", 0.6579, 0.5942, 0.4478], ["N", 0.5912, 0.172, 0.443], ["O", 0.2809, 0.8345, 0.7482], ["N", 0.289, 0.2655, 0.7646], ["O", 0.8005, 0.1286, 0.6027], ["Zn", 0.6618, 0.0507, 0.6228], ["O", 0.6751, 0.8039, 0.5337], ["O", 0.9767, 0.4721, 0.8053], ["Zn", 0.7916, 0.4962, 0.7818], ["O", 0.9265, 0.5575, 0.592], ["Zn", 0.2315, 0.3988, 0.8931], ["O", 0.471, 0.978, 0.4677], ["Zn", 0.0737, 0.8613, 0.4809], ["Zn", 0.4173, 0.1672, 0.7813], ["Zr", 0.687, 0.8737, 0.734], ["O", 0.6323, 0.3859, 0.5988], ["Zn", 0.4157, 0.1401, 0.5518], ["O", 0.5255, 0.8796, 0.6921], ["Zn", 0.6716, 0.8967, 0.8197], ["N", 0.3146, 0.2058, 0.4708], ["O", 0.2711, 0.8596, 0.8394], ["Zr", 0.9889, 0.2645, 0.5739], ["N", 0.703, 0.7226, 0.892], ["O", 0.7409, 0.5697, 0.8267], ["Zn", 0.9736, 0.9099, 0.9276], ["N", 0.9566, 0.974, 0.4699], ["N", 0.8831, 0.8525, 0.9682], ["N", 0.3268, 0.0148, 0.9397], ["O", 0.7036, 0.4637, 0.9388], ["O", 0.9212, 0.3453, 0.9691], ["O", 0.6944, 0.6578, 0.6093]]}, "structure_after_r2scan": {"lattice_angstrom": [[11.782, 0.0, 0.0], [0.0, 11.782, 0.0], [0.0, 0.0, 35.457]], "sites_fractional": [["Ga", 0.0054, 0.01, 0.4178], ["In", 0.2123, 0.2474, 0.4225], ["Ga", 0.0046, 0.5233, 0.4016], ["In", 0.2465, 0.7529, 0.4243], ["Ga", 0.5132, 0.036, 0.4222], ["In", 0.7297, 0.2375, 0.4151], ["Ga", 0.5381, 0.5188, 0.4183], ["In", 0.7219, 0.7293, 0.4145], ["As", 0.1124, 0.3722, 0.3711], ["As", 0.3764, 0.1362, 0.3777], ["As", 0.115, 0.8748, 0.3768], ["As", 0.3948, 0.6368, 0.3807], ["As", 0.6138, 0.3775, 0.3727], ["As", 0.8804, 0.1252, 0.3758], ["As", 0.6068, 0.8848, 0.3788], ["As", 0.8733, 0.6416, 0.3689], ["Ga", 0.9966, 0.2469, 0.3318], ["In", 0.2516, 0.0022, 0.3349], ["Ga", 0.0053, 0.7579, 0.3315], ["In", 0.2589, 0.5066, 0.3355], ["Ga", 0.4942, 0.2472, 0.333], ["In", 0.7478, 0.997, 0.3338], ["Ga", 0.4995, 0.7549, 0.3342], ["In", 0.7488, 0.4989, 0.3309], ["As", 0.1151, 0.125, 0.2907], ["As", 0.385, 0.375, 0.2907], ["As", 0.1151, 0.625, 0.2907], ["As", 0.385, 0.875, 0.2907], ["As", 0.6151, 0.125, 0.2907], ["As", 0.885, 0.375, 0.2907], ["As", 0.6151, 0.625, 0.2907], ["As", 0.885, 0.875, 0.2907], ["Ga", 0.0, 0.0, 0.2492], ["In", 0.25, 0.25, 0.2492], ["Ga", 0.0, 0.5, 0.2492], ["In", 0.25, 0.75, 0.2492], ["Ga", 0.5, 0.0, 0.2492], ["In", 0.75, 0.25, 0.2492], ["Ga", 0.5, 0.5, 0.2492], ["In", 0.75, 0.75, 0.2492], ["As", 0.1151, 0.375, 0.2077], ["As", 0.385, 0.125, 0.2077], ["As", 0.1151, 0.875, 0.2077], ["As", 0.385, 0.625, 0.2077], ["As", 0.6151, 0.375, 0.2077], ["As", 0.885, 0.125, 0.2077], ["As", 0.6151, 0.875, 0.2077], ["As", 0.885, 0.625, 0.2077], ["Ga", 0.0, 0.25, 0.1661], ["In", 0.25, 0.0, 0.1661], ["Ga", 0.0, 0.75, 0.1661], ["In", 0.25, 0.5, 0.1661], ["Ga", 0.5, 0.25, 0.1661], ["In", 0.75, 0.0, 0.1661], ["Ga", 0.5, 0.75, 0.1661], ["In", 0.75, 0.5, 0.1661], ["As", 0.1151, 0.125, 0.1246], ["As", 0.385, 0.375, 0.1246], ["As", 0.1151, 0.625, 0.1246], ["As", 0.385, 0.875, 0.1246], ["As", 0.6151, 0.125, 0.1246], ["As", 0.885, 0.375, 0.1246], ["As", 0.6151, 0.625, 0.1246], ["As", 0.885, 0.875, 0.1246], ["Ga", 0.0073, 0.9978, 0.0812], ["In", 0.2544, 0.2454, 0.0824], ["Ga", 0.9987, 0.5016, 0.0827], ["In", 0.253, 0.7466, 0.0803], ["Ga", 0.5076, 0.9917, 0.0848], ["In", 0.7539, 0.2465, 0.0821], ["Ga", 0.496, 0.4976, 0.0823], ["In", 0.7565, 0.7433, 0.0826], ["As", 0.1232, 0.3828, 0.0404], ["As", 0.3898, 0.1082, 0.0446], ["As", 0.1224, 0.8771, 0.0364], ["As", 0.3804, 0.6111, 0.0372], ["As", 0.6164, 0.3747, 0.0415], ["As", 0.8828, 0.1128, 0.0378], ["As", 0.6251, 0.8736, 0.0431], ["As", 0.8822, 0.6158, 0.038], ["Ga", 0.9764, 0.2744, 0.0103], ["In", 0.2998, 0.963, 0.9967], ["Ga", 0.9906, 0.7549, 0.9981], ["In", 0.212, 0.5264, 0.9905], ["Ga", 0.5241, 0.2194, 0.0077], ["In", 0.7533, 0.978, 0.9924], ["Ga", 0.5185, 0.7384, 0.0036], ["In", 0.7163, 0.5186, 0.9964], ["N", 0.5043, 0.2287, 0.8174], ["O", 0.0837, 0.6477, 0.9732], ["N", 0.0521, 0.9911, 0.886], ["O", 0.2215, 0.9314, 0.6109], ["Zn", 0.2929, 0.7659, 0.5094], ["O", 0.5433, 0.5311, 0.543], ["N", 0.6332, 0.6645, 0.9734], ["O", 0.4369, 0.7527, 0.6153], ["O", 0.1701, 0.3829, 0.4678], ["Zr", 0.7642, 0.2674, 0.6299], ["N", 0.2332, 0.8727, 0.4744], ["O", 0.534, 0.8583, 0.7689], ["Zr", 0.2571, 0.3098, 0.6253], ["Zn", 0.2048, 0.9278, 0.784], ["O", 0.0228, 0.2002, 0.8105], ["Zr", 0.8226, 0.8936, 0.503], ["Zn", 0.4514, 0.6183, 0.5847], ["O", 0.8313, 0.2123, 0.6827], ["Zn", 0.647, 0.269, 0.8045], ["Zr", 0.5751, 0.7611, 0.6494], ["Zn", 0.0163, 0.106, 0.4888], ["Zr", 0.7433, 0.5739, 0.6816], ["O", 0.3321, 0.4195, 0.5279], ["Zn", 0.9085, 0.9946, 0.6047], ["Zn", 0.1491, 0.7622, 0.7219], ["Zn", 0.4716, 0.2369, 0.6458], ["Zn", 0.2594, 0.3758, 0.7988], ["Zr", 0.1054, 0.8269, 0.8553], ["N", 0.0329, 0.6855, 0.7551], ["Zr", 0.119, 0.5485, 0.4745], ["Zr", 0.4249, 0.8486, 0.817], ["Zn", 0.3675, 0.884, 0.5945], ["Zn", 0.3006, 0.5905, 0.8363], ["O", 0.8908, 0.8854, 0.7227], ["N", 0.0558, 0.9313, 0.8034], ["Zr", 0.4053, 0.9373, 0.7295], ["Zr", 0.1416, 0.0202, 0.6702], ["Zn", 0.6338, 0.8689, 0.8923], ["Zr", 0.5994, 0.6116, 0.9164], ["Zn", 0.7489, 0.7898, 0.5852], ["Zr", 0.4213, 0.5627, 0.5025], ["Zn", 0.3157, 0.297, 0.7194], ["O", 0.7256, 0.7589, 0.6872], ["O", 0.2776, 0.6208, 0.4735], ["Zn", 0.6918, 0.6572, 0.5006], ["Zn", 0.6392, 0.3403, 0.8984], ["Zn", 0.4419, 0.4835, 0.6553], ["O", 0.9216, 0.5682, 0.906], ["Zr", 0.2129, 0.5271, 0.5749], ["O", 0.0405, 0.697, 0.4955], ["O", 0.2489, 0.1171, 0.536], ["O", 0.4788, 0.0943, 0.7342], ["O", 0.5586, 0.5915, 0.67], ["N", 0.6162, 0.1749, 0.6513], ["N", 0.0269, 0.2463, 0.5142], ["O", 0.8074, 0.5784, 0.5321], ["Zn", 0.7641, 0.7595, 0.9481], ["O", 0.3066, 0.4173, 0.8504], ["Zn", 0.6252, 0.1059, 0.9325], ["Zr", 0.4835, 0.3664, 0.5687], ["Zn", 0.3926, 0.8492, 0.9278], ["Zr", 0.5387, 0.8883, 0.5135], ["Zr", 0.9736, 0.6529, 0.5479], ["Zn", 0.3412, 0.5984, 0.9165], ["O", 0.02, 0.3629, 0.8826], ["N", 0.3744, 0.4771, 0.6031], ["Zr", 0.4663, 0.2718, 0.4699], ["O", 0.7877, 0.3166, 0.7975], ["Zn", 0.9964, 0.2698, 0.6896], ["Zn", 0.5979, 0.121, 0.7008], ["N", 0.782, 0.5289, 0.7324], ["N", 0.4527, 0.7054, 0.9105], ["O", 0.6372, 0.1328, 0.9854], ["O", 0.1818, 0.156, 0.6356], ["O", 0.0913, 0.5153, 0.5322], ["O", 0.7781, 0.7834, 0.4663], ["Zr", 0.8854, 0.067, 0.705], ["Zn", 0.4552, 0.3508, 0.8515], ["Zn", 0.9488, 0.5662, 0.7242], ["Zn", 0.1413, 0.7842, 0.6234], ["N", 0.3662, 0.3408, 0.6733], ["Zr", 0.2067, 0.2851, 0.5154], ["O", 0.7939, 0.4435, 0.6439], ["Zn", 0.9426, 0.3347, 0.4801], ["O", 0.641, 0.8875, 0.6168], ["Zn", 0.1788, 0.0655, 0.5821], ["Zn", 0.8235, 0.6645, 0.8581], ["O", 0.079, 0.7862, 0.9116], ["Zn", 0.5354, 0.1031, 0.853], ["Zr", 0.7556, 0.5029, 0.5829], ["N", 0.1526, 0.6443, 0.857], ["Zr", 0.0712, 0.5924, 0.8044], ["O", 0.4709, 0.7336, 0.4996], ["O", 0.1191, 0.6153, 0.4207], ["O", 0.3208, 0.6484, 0.5474], ["O", 0.4159, 0.2647, 0.9725], ["Zr", 0.0835, 0.6192, 0.9126], ["Zn", 0.6351, 0.1455, 0.4989], ["N", 0.2205, 0.5049, 0.9299], ["O", 0.8789, 0.8376, 0.6176], ["Zn", 0.118, 0.1841, 0.7605], ["O", 0.6874, 0.0002, 0.5099], ["O", 0.2186, 0.529, 0.7891], ["Zn", 0.1871, 0.0464, 0.908], ["O", 0.4091, 0.8308, 0.9825], ["O", 0.5482, 0.4737, 0.8774], ["N", 0.0499, 0.1256, 0.7157], ["Zr", 0.9241, 0.8002, 0.6702], ["O", 0.2816, 0.0061, 0.6981], ["Zr", 0.8829, 0.4048, 0.9186], ["O", 0.9031, 0.8123, 0.5445], ["O", 0.4617, 0.4457, 0.459], ["Zn", 0.0332, 0.0629, 0.838], ["N", 0.9191, 0.6284, 0.6706], ["O", 0.1579, 0.3249, 0.5726], ["O", 0.9553, 0.0034, 0.6597], ["N", 0.3917, 0.2364, 0.5964], ["O", 0.1165, 0.6794, 0.5841], ["Zr", 0.3824, 0.1758, 0.9285], ["O", 0.4455, 0.9607, 0.5542], ["Zn", 0.7799, 0.4837, 0.4544], ["N", 0.7675, 0.8383, 0.7846], ["O", 0.1514, 0.4738, 0.6266], ["O", 0.9579, 0.7315, 0.8308], ["O", 0.6889, 0.9598, 0.9344], ["O", 0.8329, 0.3341, 0.5744], ["O", 0.973, 0.302, 0.6309], ["O", 0.7165, 0.0248, 0.7223], ["N", 0.5388, 0.2004, 0.8995], ["Zr", 0.9853, 0.4812, 0.6447], ["O", 0.7884, 0.3232, 0.4633], ["N", 0.5188, 0.2385, 0.5236], ["O", 0.2425, 0.2184, 0.9017], ["O", 0.0189, 0.4263, 0.6984], ["Zn", 0.5761, 0.5941, 0.8323], ["O", 0.3574, 0.9928, 0.7877], ["O", 0.0155, 0.0855, 0.5771], ["O", 0.4411, 0.6728, 0.8226], ["N", 0.5483, 0.9371, 0.8506], ["O", 0.1003, 0.119, 0.4383], ["O", 0.9525, 0.4839, 0.452], ["Zr", 0.9392, 0.8238, 0.7778], ["O", 0.7997, 0.3151, 0.8784], ["N", 0.1038, 0.83, 0.6738], ["Zr", 0.9247, 0.3207, 0.8339], ["Zn", 0.29, 0.0293, 0.4788], ["N", 0.6578, 0.5882, 0.4473], ["N", 0.5891, 0.1649, 0.4439], ["O", 0.2808, 0.8213, 0.7494], ["N", 0.2663, 0.2505, 0.7666], ["O", 0.7967, 0.1171, 0.603], ["Zn", 0.6559, 0.0419, 0.6231], ["O", 0.6729, 0.7933, 0.534], ["O", 0.9604, 0.4658, 0.8086], ["Zn", 0.7826, 0.4886, 0.7827], ["O", 0.9226, 0.5474, 0.5924], ["Zn", 0.1935, 0.3748, 0.8935], ["O", 0.4714, 0.9672, 0.4677], ["Zn", 0.0716, 0.8534, 0.4811], ["Zn", 0.4029, 0.1594, 0.7796], ["Zr", 0.6853, 0.8616, 0.7334], ["O", 0.6292, 0.3752, 0.5986], ["Zn", 0.4123, 0.1304, 0.5534], ["O", 0.5249, 0.8644, 0.6937], ["Zn", 0.6644, 0.8947, 0.8168], ["N", 0.3128, 0.1965, 0.4708], ["O", 0.2692, 0.8561, 0.8416], ["Zr", 0.985, 0.2531, 0.5742], ["N", 0.7138, 0.7242, 0.8946], ["O", 0.7289, 0.5658, 0.8266], ["Zn", 0.9731, 0.9145, 0.9271], ["N", 0.9536, 0.9663, 0.4694], ["N", 0.8876, 0.8501, 0.9686], ["N", 0.3249, 0.004, 0.936], ["O", 0.7147, 0.4567, 0.9363], ["O", 0.9277, 0.3379, 0.9674], ["O", 0.69, 0.6473, 0.6098]]}, "definitions": "The barrier for holes is the channel's valence edge less the insulator's, and that for electrons is the insulator's conduction edge less the channel's. By our own rule, the glass's valence edge passes over one filled level for every 20 anions, which in oxides usually puts it 0.2 to 0.7 eV under the highest, and with nitrogen can put it further. Its conduction edge passes over up to as many empty levels that are spread over fewer than ten atoms.", "run_times": ["r²SCAN and HSE06 on the channel's crystal in our DFT code (8 atoms): 279 s on 16 vCPUs (AMD EPYC).", "melt, quench and vibrations of the glass with PET-MAD, 6 runs (122 atoms): 2,447 to 2,571 s each on 4 vCPUs (AMD EPYC).", "r²SCAN relaxation of the glass in our DFT code, 6 runs (122 atoms): 163 to 595 s each on 16 vCPUs (AMD EPYC, Intel Xeon).", "levels of the glass in our DFT code, once with HSE06 and twice with dielectric-dependent PBE0, 6 runs (122 atoms): 713 to 1,082 s each on 16 vCPUs (Intel Xeon).", "melt and quench of the insulator on the channel with PET-MAD, 10 runs (265 atoms): 601 to 1,542 s each on 16 vCPUs (AMD EPYC, Intel Xeon).", "r²SCAN relaxation of the stack in our DFT code, 10 runs (265 atoms): 238 to 955 s each on 16 vCPUs (AMD EPYC, Intel Xeon)."]}